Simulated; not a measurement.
{"series": "A molecule breaks one of a surface atom's bonds (the proton's relay: none; the surface: Ge(111), with one H on each top Ge atom; the site: 1; the bond: to *Ge (a back bond); the atom's end groups: F₃; the atom's bonds to the solid: 1; the added atom: Si)", "what_changes": "the etchant", "about": "These values are gathered from the members' own records, and the series may have further members that aren't given here. A pair of members is compared in the methods that have both. The methods disagree on it if two put it in opposite orders, each by more than any stated margin, and it's otherwise too close to tell if one is within that margin. Signs are counted likewise. A percentage is null where the mean size is within the margin. Agreement between methods doesn't show that they're right.", "quantities": [{"quantity": "the barrier from the lowest earlier minimum on the surface to the saddle, in eV", "methods_and_checks": ["Plane-wave PAW DFT on slabs in VASP 6.6.1, with no zero-point terms. A learned potential proposed the structures, r²SCAN+rVV10 converged them, and any other method is a single point on those. Where 17 saddles from the same search were set against experiments, mostly for small molecules on silicon and metals, r²SCAN+rVV10's energy from the gas was off by 0.38 eV on average (70% of their mean size), and too low in 16. Against seven measured activation energies of eliminations from silanes, halodisilanes and germanes in the gas, r²SCAN+rVV10 with zero-point terms was off by 0.18 eV on average (8%), and missed our mark on the changes between like reactions (0.28 eV off, or about 100% of their mean size). On those molecules ωB97M-V (7%) and CCSD(T) (5%) met our marks. The highest step of one atom's removal didn't predict the measured activation energies of eight whole etches of Si and SiO₂, and missed our mark. Three of those, all by halogens or their atoms, had a stage for which no path to a stable product was found, and the other five were off by 0.8 eV on average (about 80%). These checks, and any counts of repeated searches, are from calculations in our DFT code, another code. The quickest 26 of 28 steps that were searched afresh in both codes had the same sort of outcome, though in one a search found only a part of the path. Their r²SCAN+rVV10 barriers and other energies differed by a mean 0.018 eV (under 2%), and by at most 0.05 eV but for two reaction energies (0.13 and 0.28 eV), whose searches probably found different products. The other 2 weren't compared. RPBE has no dispersion term, so can put a state that dispersion binds, as it does a large adsorbed molecule, far too high. The methods' agreement is therefore also counted without it. A value “on a cluster” is a hybrid's on the slab, corrected to the named method on a cluster that is cut from it, and so isn't independent of that hybrid's."], "members": [{"member": "HCl", "r²SCAN+rVV10": 1.44, "HSE06-D3(BJ)": 1.64, "rev-vdW-DF2": 1.43, "RPBE": 1.74, "ωB97M-V on a cluster": 1.82}, {"member": "HF", "r²SCAN+rVV10": 1.38, "HSE06-D3(BJ)": 1.59, "rev-vdW-DF2": 1.38, "RPBE": 1.54, "ωB97M-V on a cluster": 1.64}, {"member": "H₂O", "r²SCAN+rVV10": 1.33, "HSE06-D3(BJ)": 1.46, "rev-vdW-DF2": 1.28, "RPBE": 1.34, "ωB97M-V on a cluster": 1.55}], "agreement": {"margin": 0.03, "all methods but RPBE and ωB97M-V on a cluster": {"on_each_member's_sign": {"agree": 3, "disagree": 0}, "on_each_pair's_order": {"agree": 3, "disagree": 0}}, "all methods": {"on_each_member's_sign": {"agree": 3, "disagree": 0}, "on_each_pair's_order": {"agree": 3, "disagree": 0}}, "HSE06-D3(BJ) against r²SCAN+rVV10": {"on_each_member's_sign": {"agree": 3, "disagree": 0}, "on_each_pair's_order": {"agree": 3, "disagree": 0}, "mean_difference": 0.18, "mean_absolute_difference_as_percent_of_the_mean_size": 13.0, "mean_absolute_difference_in_changes_between_members_as_percent_of_their_mean_size": 72.7}, "rev-vdW-DF2 against r²SCAN+rVV10": {"on_each_member's_sign": {"agree": 3, "disagree": 0}, "on_each_pair's_order": {"agree": 3, "disagree": 0}, "mean_difference": -0.02, "mean_absolute_difference_as_percent_of_the_mean_size": 1.4, "mean_absolute_difference_in_changes_between_members_as_percent_of_their_mean_size": 45.5}, "RPBE against r²SCAN+rVV10": {"on_each_member's_sign": {"agree": 3, "disagree": 0}, "on_each_pair's_order": {"agree": 3, "disagree": 0}, "mean_difference": 0.157, "mean_absolute_difference_as_percent_of_the_mean_size": 11.3, "mean_absolute_difference_in_changes_between_members_as_percent_of_their_mean_size": 263.6}, "ωB97M-V on a cluster against r²SCAN+rVV10": {"on_each_member's_sign": {"agree": 3, "disagree": 0}, "on_each_pair's_order": {"agree": 3, "disagree": 0}, "mean_difference": 0.287, "mean_absolute_difference_as_percent_of_the_mean_size": 20.7, "mean_absolute_difference_in_changes_between_members_as_percent_of_their_mean_size": 145.5}}}, {"quantity": "the largest rise on the whole way from the reactants to the products, any desorption included, in eV", "methods_and_checks": ["Plane-wave PAW DFT on slabs in VASP 6.6.1, with no zero-point terms. A learned potential proposed the structures, r²SCAN+rVV10 converged them, and any other method is a single point on those. Where 17 saddles from the same search were set against experiments, mostly for small molecules on silicon and metals, r²SCAN+rVV10's energy from the gas was off by 0.38 eV on average (70% of their mean size), and too low in 16. Against seven measured activation energies of eliminations from silanes, halodisilanes and germanes in the gas, r²SCAN+rVV10 with zero-point terms was off by 0.18 eV on average (8%), and missed our mark on the changes between like reactions (0.28 eV off, or about 100% of their mean size). On those molecules ωB97M-V (7%) and CCSD(T) (5%) met our marks. The highest step of one atom's removal didn't predict the measured activation energies of eight whole etches of Si and SiO₂, and missed our mark. Three of those, all by halogens or their atoms, had a stage for which no path to a stable product was found, and the other five were off by 0.8 eV on average (about 80%). These checks, and any counts of repeated searches, are from calculations in our DFT code, another code. The quickest 26 of 28 steps that were searched afresh in both codes had the same sort of outcome, though in one a search found only a part of the path. Their r²SCAN+rVV10 barriers and other energies differed by a mean 0.018 eV (under 2%), and by at most 0.05 eV but for two reaction energies (0.13 and 0.28 eV), whose searches probably found different products. The other 2 weren't compared. RPBE has no dispersion term, so can put a state that dispersion binds, as it does a large adsorbed molecule, far too high. The methods' agreement is therefore also counted without it. A value “on a cluster” is a hybrid's on the slab, corrected to the named method on a cluster that is cut from it, and so isn't independent of that hybrid's."], "members": [{"member": "HCl", "r²SCAN+rVV10": 1.44, "HSE06-D3(BJ)": 1.64, "rev-vdW-DF2": 1.43, "RPBE": 1.79, "ωB97M-V on a cluster": 1.82}, {"member": "HF", "r²SCAN+rVV10": 1.38, "HSE06-D3(BJ)": 1.59, "rev-vdW-DF2": 1.38, "RPBE": 1.54, "ωB97M-V on a cluster": 1.64}, {"member": "H₂O", "r²SCAN+rVV10": 1.33, "HSE06-D3(BJ)": 1.46, "rev-vdW-DF2": 1.28, "RPBE": 1.49, "ωB97M-V on a cluster": 1.55}], "agreement": {"margin": 0.03, "all methods but RPBE and ωB97M-V on a cluster": {"on_each_member's_sign": {"agree": 3, "disagree": 0}, "on_each_pair's_order": {"agree": 3, "disagree": 0}}, "all methods": {"on_each_member's_sign": {"agree": 3, "disagree": 0}, "on_each_pair's_order": {"agree": 3, "disagree": 0}}, "HSE06-D3(BJ) against r²SCAN+rVV10": {"on_each_member's_sign": {"agree": 3, "disagree": 0}, "on_each_pair's_order": {"agree": 3, "disagree": 0}, "mean_difference": 0.18, "mean_absolute_difference_as_percent_of_the_mean_size": 13.0, "mean_absolute_difference_in_changes_between_members_as_percent_of_their_mean_size": 72.7}, "rev-vdW-DF2 against r²SCAN+rVV10": {"on_each_member's_sign": {"agree": 3, "disagree": 0}, "on_each_pair's_order": {"agree": 3, "disagree": 0}, "mean_difference": -0.02, "mean_absolute_difference_as_percent_of_the_mean_size": 1.4, "mean_absolute_difference_in_changes_between_members_as_percent_of_their_mean_size": 45.5}, "RPBE against r²SCAN+rVV10": {"on_each_member's_sign": {"agree": 3, "disagree": 0}, "on_each_pair's_order": {"agree": 3, "disagree": 0}, "mean_difference": 0.223, "mean_absolute_difference_as_percent_of_the_mean_size": 16.1, "mean_absolute_difference_in_changes_between_members_as_percent_of_their_mean_size": 172.7}, "ωB97M-V on a cluster against r²SCAN+rVV10": {"on_each_member's_sign": {"agree": 3, "disagree": 0}, "on_each_pair's_order": {"agree": 3, "disagree": 0}, "mean_difference": 0.287, "mean_absolute_difference_as_percent_of_the_mean_size": 20.7, "mean_absolute_difference_in_changes_between_members_as_percent_of_their_mean_size": 145.5}}}, {"quantity": "the saddle's energy from the gas, in eV", "methods_and_checks": ["Plane-wave PAW DFT on slabs in VASP 6.6.1, with no zero-point terms. A learned potential proposed the structures, r²SCAN+rVV10 converged them, and any other method is a single point on those. Where 17 saddles from the same search were set against experiments, mostly for small molecules on silicon and metals, r²SCAN+rVV10's energy from the gas was off by 0.38 eV on average (70% of their mean size), and too low in 16. Against seven measured activation energies of eliminations from silanes, halodisilanes and germanes in the gas, r²SCAN+rVV10 with zero-point terms was off by 0.18 eV on average (8%), and missed our mark on the changes between like reactions (0.28 eV off, or about 100% of their mean size). On those molecules ωB97M-V (7%) and CCSD(T) (5%) met our marks. The highest step of one atom's removal didn't predict the measured activation energies of eight whole etches of Si and SiO₂, and missed our mark. Three of those, all by halogens or their atoms, had a stage for which no path to a stable product was found, and the other five were off by 0.8 eV on average (about 80%). These checks, and any counts of repeated searches, are from calculations in our DFT code, another code. The quickest 26 of 28 steps that were searched afresh in both codes had the same sort of outcome, though in one a search found only a part of the path. Their r²SCAN+rVV10 barriers and other energies differed by a mean 0.018 eV (under 2%), and by at most 0.05 eV but for two reaction energies (0.13 and 0.28 eV), whose searches probably found different products. The other 2 weren't compared. RPBE has no dispersion term, so can put a state that dispersion binds, as it does a large adsorbed molecule, far too high. The methods' agreement is therefore also counted without it. A value “on a cluster” is a hybrid's on the slab, corrected to the named method on a cluster that is cut from it, and so isn't independent of that hybrid's."], "members": [{"member": "HCl", "r²SCAN+rVV10": 1.25, "HSE06-D3(BJ)": 1.41, "rev-vdW-DF2": 1.25, "RPBE": 1.79, "ωB97M-V on a cluster": 1.62}, {"member": "HF", "r²SCAN+rVV10": 1.13, "HSE06-D3(BJ)": 1.38, "rev-vdW-DF2": 1.19, "RPBE": 1.57, "ωB97M-V on a cluster": 1.44}, {"member": "H₂O", "r²SCAN+rVV10": 1.09, "HSE06-D3(BJ)": 1.29, "rev-vdW-DF2": 1.11, "RPBE": 1.49, "ωB97M-V on a cluster": 1.35}], "agreement": {"margin": 0.03, "all methods but RPBE and ωB97M-V on a cluster": {"on_each_member's_sign": {"agree": 3, "disagree": 0}, "on_each_pair's_order": {"agree": 2, "disagree": 0, "too_close_to_tell": 1}}, "all methods": {"on_each_member's_sign": {"agree": 3, "disagree": 0}, "on_each_pair's_order": {"agree": 2, "disagree": 0, "too_close_to_tell": 1}}, "HSE06-D3(BJ) against r²SCAN+rVV10": {"on_each_member's_sign": {"agree": 3, "disagree": 0}, "on_each_pair's_order": {"agree": 2, "disagree": 0, "too_close_to_tell": 1}, "mean_difference": 0.203, "mean_absolute_difference_as_percent_of_the_mean_size": 17.6, "mean_absolute_difference_in_changes_between_members_as_percent_of_their_mean_size": 56.3}, "rev-vdW-DF2 against r²SCAN+rVV10": {"on_each_member's_sign": {"agree": 3, "disagree": 0}, "on_each_pair's_order": {"agree": 3, "disagree": 0}, "mean_difference": 0.0267, "mean_absolute_difference_as_percent_of_the_mean_size": 2.3, "mean_absolute_difference_in_changes_between_members_as_percent_of_their_mean_size": 37.5}, "RPBE against r²SCAN+rVV10": {"on_each_member's_sign": {"agree": 3, "disagree": 0}, "on_each_pair's_order": {"agree": 3, "disagree": 0}, "mean_difference": 0.46, "mean_absolute_difference_as_percent_of_the_mean_size": 39.8, "mean_absolute_difference_in_changes_between_members_as_percent_of_their_mean_size": 87.5}, "ωB97M-V on a cluster against r²SCAN+rVV10": {"on_each_member's_sign": {"agree": 3, "disagree": 0}, "on_each_pair's_order": {"agree": 3, "disagree": 0}, "mean_difference": 0.313, "mean_absolute_difference_as_percent_of_the_mean_size": 27.1, "mean_absolute_difference_in_changes_between_members_as_percent_of_their_mean_size": 68.8}}}, {"quantity": "the adsorption energy, in eV", "methods_and_checks": ["Plane-wave PAW DFT on slabs in VASP 6.6.1, with no zero-point terms. A learned potential proposed the structures, r²SCAN+rVV10 converged them, and any other method is a single point on those. Where 17 saddles from the same search were set against experiments, mostly for small molecules on silicon and metals, r²SCAN+rVV10's energy from the gas was off by 0.38 eV on average (70% of their mean size), and too low in 16. Against seven measured activation energies of eliminations from silanes, halodisilanes and germanes in the gas, r²SCAN+rVV10 with zero-point terms was off by 0.18 eV on average (8%), and missed our mark on the changes between like reactions (0.28 eV off, or about 100% of their mean size). On those molecules ωB97M-V (7%) and CCSD(T) (5%) met our marks. The highest step of one atom's removal didn't predict the measured activation energies of eight whole etches of Si and SiO₂, and missed our mark. Three of those, all by halogens or their atoms, had a stage for which no path to a stable product was found, and the other five were off by 0.8 eV on average (about 80%). These checks, and any counts of repeated searches, are from calculations in our DFT code, another code. The quickest 26 of 28 steps that were searched afresh in both codes had the same sort of outcome, though in one a search found only a part of the path. Their r²SCAN+rVV10 barriers and other energies differed by a mean 0.018 eV (under 2%), and by at most 0.05 eV but for two reaction energies (0.13 and 0.28 eV), whose searches probably found different products. The other 2 weren't compared. RPBE has no dispersion term, so can put a state that dispersion binds, as it does a large adsorbed molecule, far too high. The methods' agreement is therefore also counted without it. A value “on a cluster” is a hybrid's on the slab, corrected to the named method on a cluster that is cut from it, and so isn't independent of that hybrid's."], "members": [{"member": "HCl", "r²SCAN+rVV10": -0.19, "HSE06-D3(BJ)": -0.22, "rev-vdW-DF2": -0.18, "RPBE": 0.05, "ωB97M-V on a cluster": -0.2}, {"member": "HF", "r²SCAN+rVV10": -0.25, "HSE06-D3(BJ)": -0.21, "rev-vdW-DF2": -0.2, "RPBE": 0.03, "ωB97M-V on a cluster": -0.21}, {"member": "H₂O", "r²SCAN+rVV10": -0.24, "HSE06-D3(BJ)": -0.17, "rev-vdW-DF2": -0.17, "RPBE": 0.15, "ωB97M-V on a cluster": -0.19}], "agreement": {"margin": 0.03, "all methods but RPBE and ωB97M-V on a cluster": {"on_each_member's_sign": {"agree": 3, "disagree": 0}, "on_each_pair's_order": {"agree": 0, "disagree": 1, "too_close_to_tell": 2}}, "all methods": {"on_each_member's_sign": {"agree": 0, "disagree": 2, "too_close_to_tell": 1}, "on_each_pair's_order": {"agree": 0, "disagree": 1, "too_close_to_tell": 2}}, "HSE06-D3(BJ) against r²SCAN+rVV10": {"on_each_member's_sign": {"agree": 3, "disagree": 0}, "on_each_pair's_order": {"agree": 0, "disagree": 1, "too_close_to_tell": 2}, "mean_difference": 0.0267, "mean_absolute_difference_as_percent_of_the_mean_size": 20.6, "mean_absolute_difference_in_changes_between_members_as_percent_of_their_mean_size": 166.7}, "rev-vdW-DF2 against r²SCAN+rVV10": {"on_each_member's_sign": {"agree": 3, "disagree": 0}, "on_each_pair's_order": {"agree": 0, "disagree": 0, "too_close_to_tell": 3}, "mean_difference": 0.0433, "mean_absolute_difference_as_percent_of_the_mean_size": 19.1, "mean_absolute_difference_in_changes_between_members_as_percent_of_their_mean_size": 100.0}, "RPBE against r²SCAN+rVV10": {"on_each_member's_sign": {"agree": 0, "disagree": 2, "too_close_to_tell": 1}, "on_each_pair's_order": {"agree": 0, "disagree": 1, "too_close_to_tell": 2}, "mean_difference": 0.303, "mean_absolute_difference_as_percent_of_the_mean_size": 133.8, "mean_absolute_difference_in_changes_between_members_as_percent_of_their_mean_size": 250.0}, "ωB97M-V on a cluster against r²SCAN+rVV10": {"on_each_member's_sign": {"agree": 3, "disagree": 0}, "on_each_pair's_order": {"agree": 0, "disagree": 0, "too_close_to_tell": 3}, "mean_difference": 0.0267, "mean_absolute_difference_as_percent_of_the_mean_size": 14.7, "mean_absolute_difference_in_changes_between_members_as_percent_of_their_mean_size": 100.0}}}, {"quantity": "the reaction energy, in eV", "methods_and_checks": ["Plane-wave PAW DFT on slabs in VASP 6.6.1, with no zero-point terms. A learned potential proposed the structures, r²SCAN+rVV10 converged them, and any other method is a single point on those. Where 17 saddles from the same search were set against experiments, mostly for small molecules on silicon and metals, r²SCAN+rVV10's energy from the gas was off by 0.38 eV on average (70% of their mean size), and too low in 16. Against seven measured activation energies of eliminations from silanes, halodisilanes and germanes in the gas, r²SCAN+rVV10 with zero-point terms was off by 0.18 eV on average (8%), and missed our mark on the changes between like reactions (0.28 eV off, or about 100% of their mean size). On those molecules ωB97M-V (7%) and CCSD(T) (5%) met our marks. The highest step of one atom's removal didn't predict the measured activation energies of eight whole etches of Si and SiO₂, and missed our mark. Three of those, all by halogens or their atoms, had a stage for which no path to a stable product was found, and the other five were off by 0.8 eV on average (about 80%). These checks, and any counts of repeated searches, are from calculations in our DFT code, another code. The quickest 26 of 28 steps that were searched afresh in both codes had the same sort of outcome, though in one a search found only a part of the path. Their r²SCAN+rVV10 barriers and other energies differed by a mean 0.018 eV (under 2%), and by at most 0.05 eV but for two reaction energies (0.13 and 0.28 eV), whose searches probably found different products. The other 2 weren't compared. RPBE has no dispersion term, so can put a state that dispersion binds, as it does a large adsorbed molecule, far too high. The methods' agreement is therefore also counted without it. A value “on a cluster” is a hybrid's on the slab, corrected to the named method on a cluster that is cut from it, and so isn't independent of that hybrid's."], "members": [{"member": "HCl", "r²SCAN+rVV10": -0.57, "HSE06-D3(BJ)": -0.4, "rev-vdW-DF2": -0.43, "RPBE": -0.66, "ωB97M-V on a cluster": -0.51}, {"member": "HF", "r²SCAN+rVV10": -1.13, "HSE06-D3(BJ)": -0.87, "rev-vdW-DF2": -0.93, "RPBE": -1.13, "ωB97M-V on a cluster": -1.04}, {"member": "H₂O", "r²SCAN+rVV10": -0.78, "HSE06-D3(BJ)": -0.56, "rev-vdW-DF2": -0.6, "RPBE": -0.78, "ωB97M-V on a cluster": -0.71}], "agreement": {"margin": 0.03, "all methods but RPBE and ωB97M-V on a cluster": {"on_each_member's_sign": {"agree": 3, "disagree": 0}, "on_each_pair's_order": {"agree": 3, "disagree": 0}}, "all methods": {"on_each_member's_sign": {"agree": 3, "disagree": 0}, "on_each_pair's_order": {"agree": 3, "disagree": 0}}, "HSE06-D3(BJ) against r²SCAN+rVV10": {"on_each_member's_sign": {"agree": 3, "disagree": 0}, "on_each_pair's_order": {"agree": 3, "disagree": 0}, "mean_difference": 0.217, "mean_absolute_difference_as_percent_of_the_mean_size": 26.2, "mean_absolute_difference_in_changes_between_members_as_percent_of_their_mean_size": 16.1}, "rev-vdW-DF2 against r²SCAN+rVV10": {"on_each_member's_sign": {"agree": 3, "disagree": 0}, "on_each_pair's_order": {"agree": 3, "disagree": 0}, "mean_difference": 0.173, "mean_absolute_difference_as_percent_of_the_mean_size": 21.0, "mean_absolute_difference_in_changes_between_members_as_percent_of_their_mean_size": 10.7}, "RPBE against r²SCAN+rVV10": {"on_each_member's_sign": {"agree": 3, "disagree": 0}, "on_each_pair's_order": {"agree": 3, "disagree": 0}, "mean_difference": -0.03, "mean_absolute_difference_as_percent_of_the_mean_size": 3.6, "mean_absolute_difference_in_changes_between_members_as_percent_of_their_mean_size": 16.1}, "ωB97M-V on a cluster against r²SCAN+rVV10": {"on_each_member's_sign": {"agree": 3, "disagree": 0}, "on_each_pair's_order": {"agree": 3, "disagree": 0}, "mean_difference": 0.0733, "mean_absolute_difference_as_percent_of_the_mean_size": 8.9, "mean_absolute_difference_in_changes_between_members_as_percent_of_their_mean_size": 5.4}}}]}